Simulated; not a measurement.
{"formula": "Sc4Ru2CuSn", "space_group": "R-3m", "property": "Bader charges", "method": {"name": "r²SCAN, with Bader's analysis of the density", "program": "our DFT code", "known_error": "In our tests on over 100 crystals, our DFT code's and VASP's mean charges of an element differed by 0.01 e in the median, and by about 0.3 e at most, in perchlorates, where our DFT code's match a calculation with all the electrons."}, "notes": ["A Bader charge is not an oxidation state: in a salt it's usually smaller, and in an alloy it also counts how the atoms share the space.", "Our own script averages the atoms' charges, and gives any maximum of the density on a bond between two like atoms of a non-metal or metalloid to those atoms.", "Electrons between the atoms, as in an electride, count as an atom's unless the density has a maximum there.", "The values leave out spin–orbit coupling."], "structure": {"cell": {"a": 4.649, "c": 22.855}, "sites": [["Sc", "6c", 0, 0, 0.1178], ["Sc", "6c", 0, 0, 0.3694], ["Ru", "6c", 0, 0, 0.2488], ["Cu", "3a", 0, 0, 0], ["Sn", "3b", 0, 0, 0.5]], "relaxed_in": "r²SCAN", "starting_structure": "a calculated one from the Alexandria database"}, "values": {"mean_charges_e": {"Sc": 1.49, "Ru": -1.86, "Cu": -1.06, "Sn": -1.19}, "mean_basin_volumes_Å3": {"Sc": 10.9, "Ru": 26.6, "Cu": 19.2, "Sn": 26.6}}, "ground_state": {"method": "r²SCAN", "program": "our DFT code", "energy_above_hull_meV_per_atom": 82, "magnetic_order": "none"}, "run_times": {"this_property": ["Our DFT code, r²SCAN single point with Bader charges (8 atoms, 784 k-points): 25 s on 4 vCPUs (AMD EPYC)."]}}